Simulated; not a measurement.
{"formula": "CoSb2O6", "space_group": "P4_2/mnm", "property": "shifts of the vibrations at Γ with pressure", "method": {"name": "harmonic modes at Γ, from force constants by displacements in r²SCAN+U, in cells with 2% less and more volume, with the shape and atoms relaxed, in the same magnetic order", "program": "The DFT code, with our own scripts for the modes and their slopes", "known_error": "We haven't tested a magnet's slopes against measurement, but in 14 insulators without moments, half of 62 measured slopes, all under 10 cm⁻¹ per GPa, were met within 0.4."}, "notes": ["A Grüneisen parameter is −d ln ν/d ln V, and a slope is that times the frequency over the bulk modulus, both at zero pressure and 0 K.", "In our tests, two codes' Grüneisen parameters differed by up to 0.15 for lines above 170 cm⁻¹, and mostly by up to 0.4 for those from 90 to 150, and none under 90 was compared. For a line near 90 cm⁻¹ that pressure softens fast, they were −5.9 and −4.4.", "Polar modes are taken at their transverse frequencies.", "The magnetic order lowers the symmetry, and so splits some lines. Their means are given.", "The values leave out spin–orbit coupling.", "The remaining notes are on the crystal's structure and ground state.", "In our tests on oxides, the gap in r²SCAN with a U missed measured ones by 0.5 eV on average, and was about as often too wide as too narrow.", "r²SCAN+U can choose the wrong magnetic order, or give one to a crystal that really has none."], "structure": {"cell": {"a": 4.671, "c": 9.327}, "sites": [["Co", "2a", 0, 0, 0], ["Sb", "4e", 0, 0, 0.3322], ["O", "4f", 0.3105, 0.3105, 0], ["O", "8j", 0.3011, 0.3011, 0.3266]], "relaxed_in": "r²SCAN+U (U = 2.3 eV on Co)", "starting_structure": "a measured one from the Crystallography Open Database"}, "values": {"highest_mode_slope_cm-1_per_GPa": 6.1, "highest_mode_gruneisen_parameter": 1.51, "least_gruneisen_parameter_of_modes_from_50_cm-1": -5.6, "modes": [{"frequency_cm-1": 108, "symmetry": "Eg", "allowed_in": "Raman", "gruneisen_parameter": 0.5, "slope_cm-1_per_GPa": 0.3, "kinetic_energy_and_motion": "Sb 87%"}, {"frequency_cm-1": 116, "symmetry": "B1g", "allowed_in": "Raman", "gruneisen_parameter": -5.6, "slope_cm-1_per_GPa": -3.3, "kinetic_energy_and_motion": "O 100%"}, {"frequency_cm-1": 145, "symmetry": "Eu", "allowed_in": "infrared", "gruneisen_parameter": 0.7, "slope_cm-1_per_GPa": 0.5, "kinetic_energy_and_motion": "Co 68%, Sb 25%"}, {"frequency_cm-1": 179, "symmetry": "B1u", "allowed_in": "neither Raman nor infrared", "gruneisen_parameter": 0.67, "slope_cm-1_per_GPa": 0.6, "kinetic_energy_and_motion": "Sb 67%, Co 24%"}, {"frequency_cm-1": 187, "symmetry": "A1u", "allowed_in": "neither Raman nor infrared", "gruneisen_parameter": -0.97, "slope_cm-1_per_GPa": -0.9, "kinetic_energy_and_motion": "O 100%"}, {"frequency_cm-1": 213, "symmetry": "Eu", "allowed_in": "infrared", "gruneisen_parameter": 2.19, "slope_cm-1_per_GPa": 2.4, "kinetic_energy_and_motion": "Co 79%"}, {"frequency_cm-1": 230, "symmetry": "Eg", "allowed_in": "Raman", "gruneisen_parameter": -0.08, "slope_cm-1_per_GPa": -0.1, "kinetic_energy_and_motion": "Sb 52%, O 48%"}, {"frequency_cm-1": 248, "symmetry": "A2g", "allowed_in": "neither Raman nor infrared", "gruneisen_parameter": -0.1, "slope_cm-1_per_GPa": -0.1, "kinetic_energy_and_motion": "O 100%"}, {"frequency_cm-1": 250, "symmetry": "B2g", "allowed_in": "Raman", "gruneisen_parameter": 1.14, "slope_cm-1_per_GPa": 1.4, "kinetic_energy_and_motion": "Sb 80%, O 20%"}, {"frequency_cm-1": 261, "symmetry": "Eu", "allowed_in": "infrared", "gruneisen_parameter": 0.43, "slope_cm-1_per_GPa": 0.6, "kinetic_energy_and_motion": "O 66%, Sb 23%"}, {"frequency_cm-1": 270, "symmetry": "B1u", "allowed_in": "neither Raman nor infrared", "gruneisen_parameter": 1.15, "slope_cm-1_per_GPa": 1.6, "kinetic_energy_and_motion": "Co 66%, Sb 22%"}, {"frequency_cm-1": 275, "symmetry": "Eu", "allowed_in": "infrared", "gruneisen_parameter": 0.9, "slope_cm-1_per_GPa": 1.3, "kinetic_energy_and_motion": "O 68%, Sb 18%"}, {"frequency_cm-1": 279, "symmetry": "Eg", "allowed_in": "Raman", "gruneisen_parameter": 0.93, "slope_cm-1_per_GPa": 1.3, "kinetic_energy_and_motion": "O 50%, Sb 50%"}, {"frequency_cm-1": 290, "symmetry": "A2u", "allowed_in": "infrared", "gruneisen_parameter": 1.4, "slope_cm-1_per_GPa": 2.1, "kinetic_energy_and_motion": "Co 81%, Sb 18%"}, {"frequency_cm-1": 310, "symmetry": "B1g", "allowed_in": "Raman", "gruneisen_parameter": 0.63, "slope_cm-1_per_GPa": 1.0, "kinetic_energy_and_motion": "O 100%"}, {"frequency_cm-1": 312, "symmetry": "Eu", "allowed_in": "infrared", "gruneisen_parameter": 1.01, "slope_cm-1_per_GPa": 1.6, "kinetic_energy_and_motion": "O 46%, Sb 43%"}, {"frequency_cm-1": 313, "symmetry": "A1g", "allowed_in": "Raman", "gruneisen_parameter": 0.71, "slope_cm-1_per_GPa": 1.1, "kinetic_energy_and_motion": "Sb 97%"}, {"frequency_cm-1": 381, "symmetry": "B2u", "allowed_in": "neither Raman nor infrared", "gruneisen_parameter": 0.47, "slope_cm-1_per_GPa": 0.9, "kinetic_energy_and_motion": "O 100%"}, {"frequency_cm-1": 396, "symmetry": "A2g", "allowed_in": "neither Raman nor infrared", "gruneisen_parameter": 0.61, "slope_cm-1_per_GPa": 1.2, "kinetic_energy_and_motion": "O 100%"}, {"frequency_cm-1": 450, "symmetry": "Eg", "allowed_in": "Raman", "gruneisen_parameter": 1.58, "slope_cm-1_per_GPa": 3.6, "kinetic_energy_and_motion": "O 96%; stretches Co–O and Sb–O"}, {"frequency_cm-1": 467, "symmetry": "A2u", "allowed_in": "infrared", "gruneisen_parameter": 1.44, "slope_cm-1_per_GPa": 3.4, "kinetic_energy_and_motion": "O 77%, Sb 19%; stretches Sb–O and Co–O"}, {"frequency_cm-1": 491, "symmetry": "Eu", "allowed_in": "infrared", "gruneisen_parameter": 1.66, "slope_cm-1_per_GPa": 4.1, "kinetic_energy_and_motion": "O 93%; stretches Co–O"}, {"frequency_cm-1": 508, "symmetry": "B1u", "allowed_in": "neither Raman nor infrared", "gruneisen_parameter": 1.74, "slope_cm-1_per_GPa": 4.5, "kinetic_energy_and_motion": "O 92%; stretches Co–O"}, {"frequency_cm-1": 516, "symmetry": "A1g", "allowed_in": "Raman", "gruneisen_parameter": 1.44, "slope_cm-1_per_GPa": 3.8, "kinetic_energy_and_motion": "O 99%; stretches Co–O"}, {"frequency_cm-1": 547, "symmetry": "Eg", "allowed_in": "Raman", "gruneisen_parameter": 1.35, "slope_cm-1_per_GPa": 3.8, "kinetic_energy_and_motion": "O 98%; stretches Sb–O"}, {"frequency_cm-1": 561, "symmetry": "Eu", "allowed_in": "infrared", "gruneisen_parameter": 1.72, "slope_cm-1_per_GPa": 4.9, "kinetic_energy_and_motion": "O 92%; stretches Co–O and Sb–O"}, {"frequency_cm-1": 592, "symmetry": "B2g", "allowed_in": "Raman", "gruneisen_parameter": 1.11, "slope_cm-1_per_GPa": 3.4, "kinetic_energy_and_motion": "O 88%; stretches Co–O"}, {"frequency_cm-1": 602, "symmetry": "A2u", "allowed_in": "infrared", "gruneisen_parameter": 1.21, "slope_cm-1_per_GPa": 3.7, "kinetic_energy_and_motion": "O 99%; stretches Sb–O"}, {"frequency_cm-1": 641, "symmetry": "Eg", "allowed_in": "Raman", "gruneisen_parameter": 1.95, "slope_cm-1_per_GPa": 6.4, "kinetic_energy_and_motion": "O 94%; stretches Sb–O"}, {"frequency_cm-1": 648, "symmetry": "A1g", "allowed_in": "Raman", "gruneisen_parameter": 1.68, "slope_cm-1_per_GPa": 5.6, "kinetic_energy_and_motion": "O 100%; stretches Sb–O"}, {"frequency_cm-1": 653, "symmetry": "B1u", "allowed_in": "neither Raman nor infrared", "gruneisen_parameter": 1.28, "slope_cm-1_per_GPa": 4.3, "kinetic_energy_and_motion": "O 94%; stretches Sb–O"}, {"frequency_cm-1": 654, "symmetry": "Eu", "allowed_in": "infrared", "gruneisen_parameter": 1.88, "slope_cm-1_per_GPa": 6.3, "kinetic_energy_and_motion": "O 95%; stretches Sb–O"}, {"frequency_cm-1": 673, "symmetry": "B1u", "allowed_in": "neither Raman nor infrared", "gruneisen_parameter": 1.56, "slope_cm-1_per_GPa": 5.4, "kinetic_energy_and_motion": "O 92%; stretches Sb–O"}, {"frequency_cm-1": 700, "symmetry": "B2g", "allowed_in": "Raman", "gruneisen_parameter": 1.21, "slope_cm-1_per_GPa": 4.3, "kinetic_energy_and_motion": "O 96%; stretches Sb–O and Co–O"}, {"frequency_cm-1": 710, "symmetry": "A1g", "allowed_in": "Raman", "gruneisen_parameter": 1.35, "slope_cm-1_per_GPa": 4.9, "kinetic_energy_and_motion": "O 98%; stretches Sb–O and Co–O"}, {"frequency_cm-1": 776, "symmetry": "A2u", "allowed_in": "infrared", "gruneisen_parameter": 1.56, "slope_cm-1_per_GPa": 6.2, "kinetic_energy_and_motion": "O 99%; stretches Sb–O"}, {"frequency_cm-1": 793, "symmetry": "B2g", "allowed_in": "Raman", "gruneisen_parameter": 1.51, "slope_cm-1_per_GPa": 6.1, "kinetic_energy_and_motion": "O 97%; stretches Sb–O"}], "bulk_modulus_GPa": 196, "percent_change_of_axes_for_1_percent_of_volume": {"a": 0.4, "c": 0.2}}, "ground_state": {"method": "r²SCAN+U", "program": "dft", "energy_above_hull_meV_per_atom": 0, "magnetic_order": "antiferromagnetic"}, "notes_on_the_results": {"notes": ["A separate calculation of its harmonic spectrum, by frozen waves, found no imaginary mode at its own wavevectors."]}, "run_times": {"this_property": ["r²SCAN+U relaxation in a fixed cell, 6 runs (36 atoms, 90 k-points, spin-polarised): from 95 s (2 steps) to 3.5 min (5 steps) on 16 vCPUs, summing to 14 min.", "r²SCAN+U finite-difference Γ-point phonons with their ground state, 3 runs (36 atoms, 72 k-points, spin-polarised): 23 to 33 min each on 16 vCPUs (AMD EPYC), summing to 80 min.", "Together these used 25 vCPU-hours."]}}